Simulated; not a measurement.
{"formula": "ScWRh6", "space_group": "P4/mmm", "property": "Bader charges", "method": {"name": "r²SCAN, with Bader's analysis of the density", "program": "our DFT code", "known_error": "In our tests on over 100 crystals, our DFT code's and VASP's mean charges of an element differed by 0.01 e in the median, and by about 0.3 e at most, in perchlorates, where our DFT code's match a calculation with all the electrons."}, "notes": ["A Bader charge is not an oxidation state: in a salt it's usually smaller, and in an alloy it also counts how the atoms share the space.", "Our own script averages the atoms' charges, and gives any maximum of the density on a bond between two like atoms of a non-metal or metalloid to those atoms.", "Electrons between the atoms, as in an electride, count as an atom's unless the density has a maximum there.", "The values leave out spin–orbit coupling."], "values": {"mean_charges_e": {"Sc": 1.6, "W": 1.13, "Rh": -0.45}, "mean_basin_volumes_Å3": {"Sc": 9.2, "W": 13.1, "Rh": 15.5}}, "structure": {"cell": {"a": 5.463, "c": 3.855}, "sites": [["Sc", "1a", 0, 0, 0], ["W", "1c", 0.5, 0.5, 0], ["Rh", "2f", 0, 0.5, 0], ["Rh", "4k", 0.2577, 0.2577, 0.5]], "relaxed_in": "r²SCAN", "starting_structure": "a calculated one from the Alexandria database"}, "ground_state": {"method": "r²SCAN", "program": "our DFT code", "energy_above_hull_meV_per_atom": 0, "magnetic_order": "none"}, "run_times": {"this_property": ["Our DFT code, r²SCAN single point with Bader charges (8 atoms, 784 k-points): 20 s on 4 vCPUs (AMD EPYC)."]}}